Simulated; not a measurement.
{"formula": "In2F3", "space_group": "P-1", "property": "electric field gradients and quadrupole couplings", "method": {"name": "r²SCAN", "program": "dft", "known_error": "In our tests on 74 crystals, 83 quadrupole couplings of various elements lay typically 10% from the measured ones, and within 25% four times in five, though small ones can be far off."}, "notes": ["The gradients are for atoms at rest. Vzz is the tensor's principal value of largest size. A coupling is the size of eQVzz/h, for the isotope's tabulated quadrupole moment Q (Stone, IAEA, INDC(NDS)-0833, 2021). A site's number counts its element's sites in the structure's order.", "Spin–orbit coupling is left out, which can move the gradients at and beside In. In our tests it moved some heavy elements' by next to nothing, and Bi's in Bi₂Se₃ by over half."], "caution": "The crystal's structure or ground state is in some doubt; see the notes after the results.", "values": {"sites": {"In1": {"Vzz_1e21_V_per_m2": -16.3, "asymmetry": 0.2, "Vzz_axis": "at 47° to its shortest bond (to F)", "isotope": "115In", "quadrupole_coupling_size_MHz": 303, "highest_NQR_line_MHz": 50.4}, "In2": {"Vzz_1e21_V_per_m2": -16.3, "asymmetry": 0.69, "Vzz_axis": "at 26° to its shortest bond (to F)", "isotope": "115In", "quadrupole_coupling_size_MHz": 305, "highest_NQR_line_MHz": 48.8}, "F1": {"Vzz_1e21_V_per_m2": -6.51, "asymmetry": 0.58}, "F2": {"Vzz_1e21_V_per_m2": 12.7, "asymmetry": 0.1}, "F3": {"Vzz_1e21_V_per_m2": -6.28, "asymmetry": 0.35}}}, "structure": {"cell": {"a": 4.383, "b": 5.895, "c": 7.758, "alpha": 103.74, "beta": 103.54, "gamma": 100.71}, "sites": [["In", "2i", 0.0661, 0.0866, 0.2376], ["In", "2i", 0.324, 0.4244, 0.8134], ["F", "2i", 0.1342, 0.4648, 0.2207], ["F", "2i", 0.2344, 0.252, 0.5333], ["F", "2i", 0.4051, 0.7699, 0.7502]], "relaxed_in": "r²SCAN", "starting_structure": "a calculated one from the Alexandria database"}, "ground_state": {"method": "r²SCAN", "program": "dft", "energy_above_hull_meV_per_atom": 25, "magnetic_order": "none"}, "notes_on_the_results": {"notes": ["By Löwdin's projections, In1's p orbital along the axis of Vzz holds 0.47 electrons, and the two across it 0.26 each on average; In2's p orbital along the axis of Vzz holds 0.51 electrons, and the two across it 0.36 each on average. These counts move charge from anions to cations, so they compare only between sites with like neighbours, and to about 0.03 electron. In our tests such counts followed large changes of a gradient, but not always those of about 10%.", "The remaining notes are on the crystal's structure and ground state.", "Another structure of this formula, one from Alexandria in space group C2/m, lies 24 meV per atom below the crystal.", "In r²SCAN, a gap as narrow as this crystal's is often half the real one, or less."]}, "run_times": {"this_property": ["r²SCAN single point with electric field gradients (10 atoms, 240 k-points): 8 s on 16 vCPUs (AMD EPYC).", "r²SCAN single point (10 atoms, 240 k-points): 11 s on 16 vCPUs (AMD EPYC).", "Together these used 5.1 vCPU-minutes."]}}